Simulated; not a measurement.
{"formula": "AgCuPuS3", "space_group": "P-1", "property": "electric field gradients and quadrupole couplings", "method": {"name": "r²SCAN", "program": "dft", "known_error": "In our tests on 74 crystals, none a known magnet or with a U, 83 quadrupole couplings lay typically 10% from the measured ones, but small ones can be far off, and in four salts with nearly degenerate d orbitals Fe's Mössbauer splittings were mostly 1.6 to 3 times too large."}, "notes": ["The gradients are for atoms at rest. Vzz is the tensor's principal value of largest size. A coupling is the size of eQVzz/h, for the isotope's tabulated quadrupole moment Q (Stone, IAEA, INDC(NDS)-0833, 2021). A site's number counts its element's sites in the structure's order.", "Spin–orbit coupling is left out, which can move the gradients at and beside Pu. In our tests it moved some heavy elements' by next to nothing, and Bi's in Bi₂Se₃ by over half.", "The gradients are those of the magnetic state, whose order, uneven filling of the orbitals or slight distortion can give a site a gradient or an asymmetry that the structure's symmetry forbids. Where it makes a site's atoms differ, the largest is given. An NQR line leaves out the hyperfine field of that order, which would split it.", "The remaining notes are on the crystal's structure and ground state.", "The crystal's structure is within 0.1 Å of space group C2/m.", "A partly filled 5f shell has several states in r²SCAN, and a calculation can end in one that is up to 0.1 eV per atom above the lowest, with another gap and another ranking of the magnetic orders. An order of the 5f electrons can distort a crystal far more here than it really does: in our tests it strained a cubic one by 3.5%.", "r²SCAN puts the filled 5f levels of plutonium too high and the empty ones too low, which can close a gap, and then makes its magnetic order unreliable.", "r²SCAN can give a metal moments that are too large, or that the real one lacks, and can choose the wrong order."], "caution": "Some of these results are doubtful; see the notes after them.", "structure": {"cell": {"a": 3.971, "b": 7.99, "c": 10.114, "alpha": 71.11, "beta": 78.74, "gamma": 75.69}, "sites": [["Ag", "2i", 0.0566, 0.2893, 0.1001], ["Cu", "2i", 0.2478, 0.422, 0.5826], ["Pu", "2i", 0.262, 0.8087, 0.167], ["S", "2i", 0.1247, 0.4344, 0.8178], ["S", "2i", 0.1685, 0.7201, 0.4436], ["S", "2i", 0.3509, 0.9259, 0.8713]], "relaxed_in": "r²SCAN", "starting_structure": "a calculated one from the Alexandria database"}, "values": {"sites": {"Ag": {"Vzz_1e21_V_per_m2": -5.33, "asymmetry": 0.62}, "Cu": {"Vzz_1e21_V_per_m2": 1.69, "asymmetry": 0.44, "Vzz_axis": "towards a neighbouring S", "isotope": "63Cu", "quadrupole_coupling_size_MHz": 8.98, "highest_NQR_line_MHz": 4.63}, "Pu": {"Vzz_1e21_V_per_m2": null}, "S1": {"Vzz_1e21_V_per_m2": 6.54, "asymmetry": 0.53, "isotope": "33S", "quadrupole_coupling_size_MHz": 11.0, "highest_NQR_line_MHz": 5.74}, "S2": {"Vzz_1e21_V_per_m2": -5.69, "asymmetry": 0.7, "isotope": "33S", "quadrupole_coupling_size_MHz": 9.55, "highest_NQR_line_MHz": 5.14}, "S3": {"Vzz_1e21_V_per_m2": -3.73, "asymmetry": 0.39, "isotope": "33S", "quadrupole_coupling_size_MHz": 6.26, "highest_NQR_line_MHz": 3.21}}}, "ground_state": {"method": "r²SCAN", "program": "dft", "energy_above_hull_meV_per_atom": 41, "magnetic_order": "ferromagnetic", "kind_of_order_is_decided_in_this_method": false}, "notes_on_the_results": {"notes": ["In 10²¹ V/m², Vzz comes out as +17.8 (asymmetry 0.98) at Pu. That isn't given as a value, since the f shell may be partly filled, and this calculation can't be relied on for which of its orbitals are filled.", "By Löwdin's projections, Cu's d orbitals hold 9.67 electrons, and dxy + dx²−y² − (dxz + dyz)/2 − dz² is +0.05, with z along the axis of Vzz. These counts move charge from anions to cations, so they compare only between sites with like neighbours, and to about 0.03 electron. A positive imbalance makes Vzz more positive, but uneven p orbitals, which aren't counted, often outweigh it.", "At Ag, S1, S2 and S3, a coarser mesh of k-points may change the gradient by up to a quarter, or by 0.04 × 10²¹ V/m² where it is small.", "Where the asymmetry is near 1, Vzz's sign and axis say little.", "The remaining notes are on the crystal's structure and ground state.", "The crystal's relaxation began in space group P2_1/m with 12 atoms in the primitive cell, and didn't keep that symmetry.", "The ground state's moments on plutonium are the spins alone, without the orbital moments that spin–orbit coupling brings. The real moments on plutonium, and their order, may be quite different, or they may vanish.", "The magnetic order is undecided, since an order that lay near or below parallel spins in rougher runs has no final run on this structure."]}, "run_times": {"this_property": ["r²SCAN single point with electric field gradients, with its SCF unconverged, 2 runs (24 atoms, spin-polarised): 12 min (168 k-points) and 68 min (320 k-points) on 16 vCPUs.", "r²SCAN single point with electric field gradients, 2 runs (24 atoms, spin-polarised): 16 min (168 k-points) and 29 min (320 k-points) on 16 vCPUs (Intel Xeon).", "r²SCAN single point, with its SCF unconverged (24 atoms, 180 k-points, spin-polarised): 34 min on 16 vCPUs (Intel Xeon).", "r²SCAN single point (24 atoms, 180 k-points, spin-polarised): 38 min on 32 vCPUs (Intel Xeon).", "Together these used 63 vCPU-hours."]}}